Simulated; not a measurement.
{"molecule": "Zr(NMe2)(OH)3", "what": "The cross section and rate for the ionisation of (dimethylamido)trihydroxozirconium by electrons, with its polarisability, in the gas", "formula": "C2H9NO3Zr", "ligands": {"NMe2": "dimethylamido", "OH": "hydroxo"}, "about": "Each species is calculated as one molecule in vacuum, in its lowest form found. Molecules are chosen to fill series, and some have never been made.", "series": ["The ions of M(NMe2)(OH)3, in the gas", "The ions of Zr(OH)3X, in the gas", "The ions of Zr(NMe2)X3, in the gas", "The ions of Zr(NMe2)₄₋ₙ(OH)ₙ, in the gas", "The ions of Zr(NMe2)(OH)ₙ, in the gas"], "method": {"structure": "The lowest form found of the neutral, a singlet, from starts that the learned potential OrbMol-v2 proposed. It was relaxed in ωB97X-D3(BJ), in PySCF.", "cross_section": "The binary-encounter-Bethe (BEB) model of Kim and Rudd (Phys. Rev. A 50, 3954), a formula with no fitted constant, on the binding and kinetic energies of Hartree–Fock orbitals from PySCF 2.15.1. Those are in def2-TZVP. The level with the largest share (100%) of the orbital that ωB97X-D3(BJ)'s ion lacks is moved to ωB97M-V's vertical ionisation energy, as is any that lies above that, and the others keep Hartree–Fock's energies, which are often too deep. The rates depend strongly on those levels, so they're rougher than the peak. It's the total over all the ions that a collision gives, but leaves out excitation followed by autoionisation. Orbitals of like energies are listed together. Atoms beyond Ne have that basis uncontracted, and SBKJC core potentials, after Huo and Kim (Chem. Phys. Lett. 319, 576). Ionisation from those cores is left out.", "on_G₀W₀'s_levels": "The same sum, on ωB97X-D3(BJ)'s orbitals in that basis, with their binding energies from PySCF's G₀W₀ (density-fitted, by analytic continuation), and with no level moved. Each estimates a band of the photoelectron spectrum, without spin–orbit coupling, though beyond about 20 eV a real band often breaks up into satellites. Levels that DFT puts deeper than 40 eV only keep DFT's energies, and are marked so. A level's make-up is Löwdin's, in the free atoms' orbitals.", "dipole_and_polarisability": "ωB97M-V without its VV10 term, in PySCF, with all electrons in x2c-TZVPPall and diffuse functions. The polarisability is the electronic part alone, from the dipole in small static fields."}, "checks_against_measurements": ["On 1 measured peak cross section of a transition metal's compound, BEB on Hartree–Fock's levels is off by 0.30 Å² (2.0%), but that is too few to judge. BEB on G₀W₀'s levels is off by 9.7%.", "The rates, and the cross sections away from the peak, aren't checked.", "On 23 measured first photoelectron bands of transition metals' compounds (mostly closed shells), G₀W₀ is off by a mean of 0.25 eV (2.6%) and at most 0.7 eV, which passes the limit of 5% that was set beforehand. Their deeper levels aren't checked.", "On 16 measured polarisabilities (of hydrides, halides, three metallocenes and OsO4), ωB97M-V is off by a mean of 0.31 Å³ (3.6%), which passes the limit of 6% that was set beforehand, as do its trends. It had no case like this one, so this counts as unchecked."], "vertical_ionisation_energy_eV": {"ωB97M-V": 8.02, "PBE0-D3(BJ)": 7.88, "r²SCAN-D4": 7.76, "B2GP-PLYP-D3(BJ)": 8.04, "CCSD(T)": 8.14}, "Hartree–Fock_orbitals_[binding_eV,kinetic_eV,electrons]": [[9.2, 40.4, 2, "moved to the ionisation energy"], [12.0, 45.2, 2], [12.7, 59.7, 2], [13.1, 55.9, 4], [13.6, 53.8, 4], [13.8, 37.1, 2], [13.9, 53.6, 2], [14.4, 27.4, 2], [16.1, 34.0, 2], [16.5, 26.5, 2], [16.8, 29.5, 2], [17.8, 54.7, 4], [18.2, 52.9, 2], [22.1, 40.0, 2], [25.6, 36.8, 2], [31.6, 47.3, 2], [34.3, 73.4, 6], [42.0, 41.6, 6], [68.9, 27.7, 2], [305.9, 436.0, 4], [422.2, 601.9, 2], [558.5, 794.4, 6]], "BEB_cross_section_Å²": {"10 eV": 0.388, "12 eV": 0.759, "15 eV": 2.0, "20 eV": 5.36, "30 eV": 10.7, "50 eV": 15.4, "70 eV": 16.9, "100 eV": 16.9, "200 eV": 14.0, "500 eV": 8.53, "1000 eV": 5.24}, "its_peak": {"eV": 84, "Å²": 17.1}, "BEB_rate_coefficient_for_Maxwellian_electrons_m³_per_s": {"kT = 2 eV": {"value": 4.9e-16, "with_the_methods'_highest_and_lowest_ionisation_energies": [4.6e-16, 5.6e-16]}, "kT = 3 eV": {"value": 3.3e-15, "with_the_methods'_highest_and_lowest_ionisation_energies": [3.2e-15, 3.6e-15]}, "kT = 5 eV": {"value": 2e-14, "with_the_methods'_highest_and_lowest_ionisation_energies": [2e-14, 2.1e-14]}, "kT = 10 eV": {"value": 1.1e-13, "with_the_methods'_highest_and_lowest_ionisation_energies": [1.1e-13, 1.1e-13]}}, "on_G₀W₀'s_levels": {"G₀W₀_levels_[binding_eV,kinetic_eV,electrons,make-up]": [[8.3, 42.2, 2, "65% N 2p"], [10.8, 50.1, 2, "33% O 2p, 33% N 2p"], [11.0, 61.6, 2, "99% O 2p"], [11.3, 58.6, 2, "91% O 2p"], [11.6, 57.3, 2, "90% O 2p"], [11.9, 52.8, 4, "73% O 2p"], [12.1, 53.6, 2, "82% O 2p"], [12.9, 34.7, 2, "51% C 2p, 32% H 1s"], [13.7, 28.0, 2, "59% C 2p, 38% H 1s"], [14.9, 35.1, 2, "47% C 2p, 28% N 2p"], [15.2, 27.2, 2, "51% C 2p, 25% H 1s"], [15.5, 30.3, 2, "47% C 2p, 23% H 1s"], [16.1, 56.1, 4, "66% O 2p"], [16.5, 53.9, 2, "68% O 2p"], [19.7, 41.1, 2, "32% H 1s, 23% C 2p"], [22.7, 38.0, 2, "48% C 2s, 31% H 1s"], [26.9, 47.9, 2, "41% N 2s, 27% C 2s"], [29.6, 74.5, 6, "71% O 2s"], [37.1, 40.8, 6, "92% Zr 4p"], [60.5, 27.8, 2, "96% Zr 4s", "DFT's"], [279.9, 435.5, 4, "99% C 1s", "DFT's"], [391.2, 601.4, 2, "100% N 1s", "DFT's"], [522.1, 793.8, 6, "100% O 1s", "DFT's"]], "BEB_cross_section_Å²": {"10 eV": 0.304, "12 eV": 0.894, "15 eV": 2.99, "20 eV": 7.2, "30 eV": 13.1, "50 eV": 18.4, "70 eV": 19.8, "100 eV": 19.6, "200 eV": 16.0, "500 eV": 9.65, "1000 eV": 5.91}, "its_peak": {"eV": 80, "Å²": 19.9}, "BEB_rate_coefficient_for_Maxwellian_electrons_m³_per_s": {"kT = 2 eV": 5.8e-16, "kT = 3 eV": 4.3e-15, "kT = 5 eV": 2.6e-14, "kT = 10 eV": 1.3e-13}, "agreement": "Its first level, at 8.27 eV, is 3% above ωB97M-V's vertical ionisation energy. Its peak is 17% above that on Hartree–Fock's levels, and its rate at kT = 3 eV is 30% above theirs."}, "in_ωB97M-V": {"dipole_moment_D": 0.42, "mean_polarisability_Å³": 13.3}, "atoms_in_ωB97X-D3(BJ)_Å": "Zr 0.000 0.000 0.000; C 2.420 1.703 -0.891; N 0.983 1.513 -0.930; C 0.298 2.498 -1.743; H 2.891 0.942 -0.248; H 2.688 2.697 -0.481; H 2.874 1.625 -1.898; H 0.631 2.466 -2.799; H -0.790 2.321 -1.729; H 0.470 3.527 -1.370; O -0.204 -1.513 -1.214; H -0.087 -1.957 -2.052; O 1.105 -0.537 1.505; H 1.407 -1.045 2.255; O -1.764 0.672 0.465; H -2.675 0.660 0.754", "run_times": ["ωB97X-D3(BJ) relaxations of a neutral species, with its vibrations, and its single points in four functionals and with spin–orbit coupling, and its ions at that structure, its Hartree–Fock orbitals and its dipole in small fields, in PySCF (16 atoms): 726 s on 8 vCPUs (AMD EPYC).", "ωB97X-D3(BJ) single points of a neutral and its cation, with the neutral's Hartree–Fock orbitals and G0W0 levels, in PySCF (16 atoms): 112 s on 8 vCPUs (Intel Xeon)."]}